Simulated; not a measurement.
{"formula": "Lu2Te3", "space_group": "Fddd", "property": "relaxed structure and formation energy", "method": {"name": "r²SCAN+rVV10", "program": "our DFT code"}, "notes": ["A learned potential took the relaxation's first steps, and DFT finished it. No distortion of lower symmetry was looked for, except any that an order of spins or orbitals brings, so the crystal may be unstable against one.", "The values with spin–orbit coupling rest on a further run, with no atom moved. All the others leave it out. In our tests on six compounds, our DFT code and VASP differed by 0.01 eV per atom on average in the coupling's effect on the formation energy.", "The hull is built from a list of measured and predicted phases of these elements, in the same method. Most of those were relaxed by a learned potential and then loosely by DFT, which in a few left the potential's cell as it was.", "A label such as Lu1 counts that element's sites, in the structure's order.", "The formation energy is relative to hcp Lu (ferromagnetic in r²SCAN+rVV10, unlike the real metal; the moments lower that metal by about 25 meV per Lu atom) and trigonal Te.", "Its band edges weren't searched for again with spin–orbit coupling, so its gap with that may be too wide. Its two gaps alone don't show whether spin–orbit coupling has inverted the bands.", "Without spin–orbit coupling, a narrow gap in r²SCAN+rVV10 of a compound of Sb, Te, Hg or Tl can be too wide as well as too narrow.", "With spin–orbit coupling a gap in r²SCAN+rVV10 is usually too narrow, unless the bands are inverted, so it needn't be nearer the real one than the gap without."], "structure": {"origin_choice": 2, "cell": {"a": 8.504, "b": 12.015, "c": 25.457}, "sites": [["Lu", "16g", 0.125, 0.125, 0.0424], ["Lu", "16g", 0.125, 0.125, 0.3751], ["Te", "16e", 0.3784, 0.125, 0.125], ["Te", "32h", 0.1247, 0.3754, 0.2082]], "relaxed_in": "r²SCAN+rVV10", "before_relaxation": {"source": "a calculated one from the Materials Project", "space_group": "Fddd", "origin_choice": 2, "cell": {"a": 8.577, "b": 12.096, "c": 25.623}, "sites": [["Lu", "16g", 0.125, 0.125, 0.0422], ["Lu", "16g", 0.125, 0.125, 0.3757], ["Te", "16e", 0.3751, 0.125, 0.125], ["Te", "32h", 0.1226, 0.3738, 0.2075]]}}, "values": {"formation_energy_eV_per_atom": -1.55, "energy_above_hull_meV_per_atom": 0, "cohesive_energy_eV_per_atom": 4.89, "band_gap_eV": 0.78, "gap_is_direct": true, "least_direct_gap_eV": 0.78, "density_g_per_cm3": 7.49, "volume_Å3_per_atom": 32.51, "magnetic_order": "none", "formation_energy_with_spin_orbit_eV_per_atom": -1.539, "band_gap_with_spin_orbit_eV": 0.46, "least_direct_gap_with_spin_orbit_eV": 0.46, "dimensions_of_bonding": 3, "is_polar": false, "nearest_neighbours_Å": {"Lu–Te": 3.0}, "neighbours": {"Lu1": "6 Te (4 at 3.01 and 2 at 3.02 Å) [LuTe₆ octahedron]", "Lu2": "6 Te at 3.00 Å [LuTe₆ octahedron]", "Te1": "4 Lu (2 at 3.00 and 2 at 3.01 Å)", "Te2": "4 Lu (2 at 3.00, 1 at 3.01 and 1 at 3.02 Å)"}, "lowest_mixture_of_other_formulas": [{"formula": "Lu3Te4", "space_group": "C2/m", "share_of_atoms": 0.84, "formation_energy_eV_per_atom": -1.51, "structure_is_from": "our own calculations"}, {"formula": "LuTe3", "space_group": "Cmcm", "share_of_atoms": 0.16, "formation_energy_eV_per_atom": -0.938, "structure_is_from": "the Materials Project"}], "energy_above_that_mixture_meV_per_atom": -132}, "measured": ["Measured: density 7.8 g/cm³.", "Measured: density 7.8 g/cm³ (orthorhombic, 298 K)."], "notes_on_the_results": {"notes": ["Through its 6 Te, Lu1 shares edges with 8 Lu, and corners with 2 Lu (Lu–Te–Lu 180°). Through its 6 Te, Lu2 shares edges with 7 Lu, and corners with 4 Lu (Lu–Te–Lu 179 to 180°).", "Another structure of this formula, one built by analogy with a form of Sc₂Te₃, in space group P-1, lies 5 meV per atom above the crystal, which counts as a tie, and has nearly the same volume.", "The relaxed crystal is itself among the listed phases, one from the Materials Project, and the Materials Project or the COD lists a sample in its space group.", "No moments survive from a start with parallel spins.", "The band gap is direct, at Γ."], "on_the_method": {"known_error": "On compounds with a large volume per atom in our tests, it missed measured formation enthalpies by 0.06 eV per atom and volumes by 1.7% on average. Its competing phases and elements may have used any of our builds. Put on one zero, their energies agreed within 0.13 meV per atom in nine of ten, but about one magnetic run in fifty ended in another state."}}, "run_times": {"relaxation_and_ground_state": ["Our DFT code, r²SCAN+rVV10 single point, 2 runs (20 atoms): 24 s (25 k-points) and 37 s (15 k-points, spin-polarised) on 4 vCPUs (AMD EPYC).", "Our DFT code, r²SCAN+rVV10 single point, 2 runs (20 atoms): 16 s (75 k-points) and 18 s (72 k-points) on 16 vCPUs (AMD EPYC).", "Our DFT code, r²SCAN+rVV10 relaxation (20 atoms, 32 k-points, 5 steps): 17 s on 16 vCPUs (AMD EPYC).", "Our DFT code, r²SCAN+rVV10 single point with band energies, 2 runs (20 atoms, 48 k-points): 17 s (bands at 18 k-points) and 33 s (bands at 63 k-points) on 16 vCPUs (AMD EPYC).", "Our DFT code, r²SCAN+rVV10+SOC single point with band energies (20 atoms, 25 k-points, bands at 10 k-points): 49 s on 16 vCPUs (AMD EPYC).", "Together these used 44 vCPU-minutes."]}}